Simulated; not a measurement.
{"formula": "Cr3N", "space_group": "C222_1", "property": "magnetic ground state among collinear orders", "method": {"name": "r²SCAN", "program": "dft", "known_error": "On metals of V to Ni other than oxides and halides in our tests, it told rightly whether a magnet has a net moment or is an antiferromagnet in 82 of 96, made strong magnets' net moments 14% too large on average, and gave moments to 13 of 22 that have no magnetic order. Its competing phases and elements may have used one too. Put on one zero, their energies agreed within 0.13 meV per atom in nine of ten, but about one magnetic run in fifty ended in another state."}, "notes": ["The moments are spins alone, and a site's is that within a sphere whose radius is about 0.4 of its atom's shortest bond.", "A label such as Cr1 counts that element's sites, in the structure's order.", "r²SCAN can give a metal moments that are too large, or that the real one lacks, and can choose the wrong order.", "r²SCAN puts the magnetic metals Cr, Fe and Co too low in energy beside many of their compounds, so this crystal's energy above the hull may be too high."], "caution": "Some of these results are doubtful; see the notes after them.", "structure": {"cell": {"a": 4.778, "b": 8.434, "c": 4.562}, "sites": [["Cr", "4a", 0.1896, 0, 0], ["Cr", "8c", 0.1814, 0.3314, 0.0192], ["N", "4b", 0, 0.1612, 0.25]], "relaxed_in": "r²SCAN", "starting_structure": "a calculated one, made by putting other elements into a structure from the Materials Project or the Crystallography Open Database and relaxing it with the learned potential PET-OMat"}, "values": {"magnetic_order": "antiferromagnetic", "kind_of_order_is_decided_in_this_method": true, "net_moment_μB_per_formula_unit": 0.0, "site_moments_μB": {"Cr1": [2.34, -2.34], "Cr2": [2.17, -2.17], "N": [0.12, -0.12]}, "list_of_orders": [{"order": "the ground state's order (spins opposed in 2/3 of the other Cr–Cr pairs at 2.78 Å, 2/3 of the bridged Cr–Cr pairs at 2.79 Å, none at 3.95 Å and 2/3 of the Cr–Cr pairs at 4.83 Å)", "energy_meV_per_magnetic_atom": -401}, {"order": "spins opposed in 2/3 of the other Cr–Cr pairs at 2.78 Å, half of the bridged Cr–Cr pairs at 2.79 Å, 2/3 at 3.95 Å and 30% of the Cr–Cr pairs at 4.83 Å", "energy_meV_per_magnetic_atom": -298}, {"order": "spins opposed in half of the other Cr–Cr pairs at 2.78 Å, 2/3 of the bridged Cr–Cr pairs at 2.79 Å, 1/3 at 3.95 Å and 4/9 of the Cr–Cr pairs at 4.83 Å", "energy_meV_per_magnetic_atom": -274}, {"order": "spins opposed in half of the other Cr–Cr pairs at 2.78 Å, half of the bridged Cr–Cr pairs at 2.79 Å, all at 3.95 Å and 2/3 of the Cr–Cr pairs at 4.83 Å", "energy_meV_per_magnetic_atom": -186}, {"order": "parallel spins (1.4 μB on Cr)", "energy_meV_per_magnetic_atom": 0}]}, "ground_state": {"method": "r²SCAN", "program": "dft", "energy_above_hull_meV_per_atom": 162}, "notes_on_the_results": {"notes": ["By their coarse meshes of k-points, the list's energies can be several meV off.", "The crystal's relaxation began in space group P6_322 with 8 atoms in the primitive cell, and didn't keep that symmetry.", "Spins are opposed in all of the Cr1–Cr2 pairs at 2.69 Å and in 2/3 of the Cr2–Cr2 pairs at 2.74 Å. The spins form alternating (010) layers, 1.4 Å apart. In the usual hexagonal axes of the undistorted crystal, they are (100) layers. The pairs that N bridges at over 140° are Cr–N–Cr at 3.91 Å (176°) and 3.97 Å (176°), all parallel.", "This is the lowest state found from 27 collinear starts. The list's distances and energies, per Cr, are from rougher runs with fewer k-points, on one structure close to the final one. With the two compared states relaxed and with the full k-points, this state lies 254 meV per Cr below the state without moments. The list leaves out further states, from −246 up."]}}